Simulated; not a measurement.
{"material": "amorphous SiO₂/largely crystalline HfO₂ with an oxide layer of 50% Ra and 50% Th", "family": "dipole layers between amorphous silica and largely crystalline hafnia", "design": {"dopant": "Ra", "codopant": "Th", "share": 50}, "added_cations_1e14_per_cm2": {"Ra": 3.63, "Th": 3.63}, "method": "Learned potentials made this structure. NEP89 quenched the two films, and PET-MAD relaxed them, and then, with every mass set to 25 u, melted the middle of the stack at 5000 K, held it at 3200 K for 4.5 ps, cooled it to 1400 K in 9 ps and then to 100 K, and relaxed it. r²SCAN at 500 eV (PAW, Γ point, dipole correction) then relaxed it for up to 12 steps, towards 0.12 eV/Å. Atoms tagged 0 stayed where the potentials put them, and those tagged 2 moved as one body. The undoped stacks' and crystalline oxides' values were calculated beforehand in the DFT code, with the same PAW files. A threshold shift is the vacuum step of a blank, which is the same stack with a layer of HfO₂, less this stack's.", "check_against_measurements": "This method missed its check: for six elements, differences between mean shifts were 0.32 V off, where 0.25 was allowed and predicting no change gives 0.44. That supports a large change's direction, and not its size. The other quantities are unchecked. No measured shift was compared for Ra. No measured shift was compared for Th.", "limits": "There is no silicon channel, gate metal or fixed charge, and the layer was put at the interface by hand. The potentials have no explicit long-range electrostatics. PET-MAD's energies favour large dipoles more than r²SCAN's do, so it probably exaggerates differences between layers. The slab's free faces can set its gap. The melt's height is fixed by an assumed volume for each oxide, which the added thickness mostly repeats.", "note": "This is one small glass. Its step scatters from glass to glass by 0.6 to 1.2 V, depending on the layer, so only the mean of many is a prediction. A state's shares are as the DFT code divides it among the atoms, and another division would give other shares.", "zero_of_the_shifts": "The blank only adds HfO₂ to HfO₂, which should shift nothing, yet its vacuum step lies 0.26 ± 0.05 V from that of the stack with no layer, for an unknown cause. So the zero of these shifts is unsure by about that much, and those from the blank were mostly more negative than the measured ones.", "threshold_shift_of_all_cells_V": {"mean": -0.759, "standard_error": 0.076, "cells": 128, "mean_from_the_stack_with_no_layer": -0.494}, "r2SCAN": {"vacuum_step_hafnia_less_silica_eV": -1.46, "slab_gap_eV": 3.576, "highest_filled_state_shares": {"O": 0.91, "Si": 0.04, "Hf": 0.0, "Ra": 0.04, "Th": 0.02}, "lowest_empty_state_shares": {"O": 0.44, "Si": 0.0, "Hf": 0.53, "Ra": 0.02, "Th": 0.01}, "threshold_shift_V": -0.365, "largest_force_left_eV_per_angstrom": 0.057, "dopants": {"Ra": {"effective_coordination_number": 6.26, "oxygen_bond_angstrom": 2.828, "share_of_its_oxygens_on_Si": 0.35, "share_of_its_oxygens_on_Hf": 0.73}, "Th": {"effective_coordination_number": 4.79, "oxygen_bond_angstrom": 2.283, "share_of_its_oxygens_on_Si": 0.5, "share_of_its_oxygens_on_Hf": 0.55}}, "Si_O_Si_bridges": 41, "oxygens_on_one_Si": 14, "O_O_bonds": 0}, "structure_from_the_learned_potentials": {"cell_angstrom": [10.5, 10.5, 30.0], "elements": "O Si O O O O O O Si Si O O O Si O O O Si O O Si O O O Si Si O Si Si Si Si O O O O O O Si Si O Si O Si O O O O O Si Si O O O Si O O O Si O O Si O Si O O Si Si O O O O O Hf O O O Hf O O O O O O O O O Hf O Hf O O O O O O O Hf O O O O O Hf O Hf O O O Hf O Hf Hf Hf O O O Hf O Hf Hf O O O Hf Hf O Hf O Hf O O Hf O O O Hf O Hf Hf Hf O Hf O O O O O O Ra Th Th O Th O Ra Ra Ra O O O Th O O O", "tags": "11000011000111110101000110110001100010001001010111000100100101010110100021211122221122221212212211122111121222221212111121122122212211111212211111111111111111111111", "positions_angstrom": [[0.538, 5.319, 11.298], [0.763, 1.323, 9.432], [7.84, 9.416, 5.772], [8.157, 5.403, 7.561], [1.144, 0.239, 6.018], [3.814, 4.537, 5.759], [4.644, 7.388, 12.197], [6.602, 0.855, 9.936], [5.002, 1.686, 6.294], [2.759, 5.348, 6.722], [5.724, 2.92, 5.548], [4.824, 9.333, 10.218], [2.873, 9.318, 12.083], [4.457, 8.888, 11.784], [8.653, 6.807, 11.713], [5.077, 4.048, 12.519], [7.448, 3.324, 9.07], [9.408, 5.364, 11.443], [1.737, 1.59, 8.141], [0.984, 3.349, 12.853], [8.158, 5.497, 5.934], [0.932, 2.723, 5.82], [3.029, 6.828, 6.14], [9.002, 5.059, 9.931], [8.676, 8.364, 11.227], [9.995, 9.21, 8.824], [7.393, 8.878, 10.369], [1.251, 3.825, 11.331], [6.322, 9.556, 6.338], [4.019, 7.942, 6.756], [8.679, 4.283, 8.611], [5.054, 5.445, 10.152], [8.186, 5.068, 15.16], [1.177, 5.092, 6.621], [6.14, 9.698, 7.956], [0.122, 8.522, 5.776], [1.581, 0.477, 10.546], [4.744, 5.787, 8.618], [5.435, 4.437, 6.003], [9.903, 0.354, 8.874], [4.474, 4.183, 11.041], [5.652, 0.36, 5.678], [0.051, 3.935, 6.398], [0.042, 7.437, 16.15], [9.838, 3.474, 7.793], [5.146, 2.855, 10.292], [8.956, 8.503, 7.812], [7.242, 9.34, 14.704], [2.309, 0.394, 12.01], [6.204, 2.284, 9.186], [4.578, 7.365, 8.192], [5.369, 8.294, 5.924], [9.338, 4.465, 5.444], [8.386, 10.079, 13.862], [8.583, 6.984, 5.533], [2.973, 9.179, 6.665], [0.565, 2.778, 10.219], [1.333, 9.26, 6.622], [5.412, 1.902, 7.839], [2.847, 4.08, 11.04], [9.041, 8.372, 6.19], [1.235, 0.288, 13.21], [1.845, 1.586, 6.521], [8.986, 9.079, 12.648], [5.596, 4.886, 7.565], [1.198, 6.304, 15.899], [6.239, 9.766, 9.582], [3.397, 1.702, 6.111], [7.896, 0.915, 13.115], [3.217, 5.222, 8.304], [0.969, 8.95, 8.179], [6.674, 5.241, 5.304], [6.478, 7.782, 24.27], [4.456, 10.364, 18.695], [10.434, 6.043, 24.643], [9.465, 1.447, 18.244], [8.168, 2.742, 19.165], [8.935, 4.386, 12.617], [2.376, 9.539, 24.69], [5.181, 9.531, 24.639], [2.695, 4.284, 22.866], [10.475, 4.295, 22.68], [9.14, 9.246, 21.05], [1.933, 9.508, 15.928], [2.377, 6.034, 24.684], [7.95, 0.785, 22.879], [6.476, 0.782, 24.266], [7.622, 9.536, 24.696], [2.577, 5.587, 19.137], [10.481, 0.786, 22.683], [7.071, 7.139, 16.995], [10.426, 2.547, 24.634], [2.7, 0.784, 22.875], [3.514, 7.499, 18.931], [5.231, 7.776, 22.681], [7.953, 7.789, 22.885], [6.904, 3.613, 15.676], [9.159, 7.685, 19.001], [9.42, 2.783, 20.884], [5.224, 4.281, 22.673], [2.37, 2.538, 24.685], [6.784, 1.305, 19.457], [5.274, 0.542, 20.438], [4.41, 4.842, 18.671], [5.132, 4.2, 20.508], [10.483, 7.8, 22.69], [1.108, 6.338, 20.347], [7.947, 4.29, 22.873], [3.815, 6.033, 23.156], [7.618, 2.536, 24.685], [9.065, 6.039, 23.169], [1.227, 4.288, 24.263], [0.18, 8.083, 20.352], [5.23, 0.778, 22.678], [3.786, 9.593, 21.093], [5.18, 6.027, 24.635], [4.666, 7.872, 20.533], [9.497, 4.518, 18.78], [2.904, 9.396, 17.794], [7.79, 7.762, 20.499], [5.176, 2.534, 24.632], [5.399, 5.193, 15.92], [6.962, 4.019, 20.255], [1.233, 7.789, 24.273], [1.227, 0.788, 24.268], [3.968, 5.948, 21.022], [3.816, 9.535, 23.162], [7.622, 6.032, 24.694], [9.06, 2.539, 23.16], [9.042, 6.195, 21.102], [10.432, 9.547, 24.654], [3.811, 2.535, 23.155], [1.383, 9.102, 19.237], [5.632, 2.326, 14.751], [2.018, 0.75, 17.786], [9.921, 3.672, 14.31], [1.642, 3.923, 19.81], [6.473, 4.283, 24.261], [10.374, 4.587, 20.555], [9.069, 9.539, 23.174], [2.701, 7.787, 22.878], [5.234, 6.53, 17.439], [6.187, 6.893, 19.509], [4.519, 8.267, 16.767], [3.495, 1.444, 12.312], [7.319, 3.671, 17.545], [0.907, 2.58, 15.297], [8.66, 2.49, 15.292], [3.192, 3.78, 14.494], [1.092, 8.8, 14.099], [0.234, 0.992, 16.469], [4.272, 2.4, 20.885], [5.807, 1.554, 12.633], [2.01, 5.911, 17.254], [1.286, 1.27, 20.248], [6.709, 9.965, 17.103], [6.427, 6.911, 13.813], [0.253, 5.017, 15.578], [2.086, 6.742, 14.64], [9.965, 8.551, 10.285], [8.934, 5.995, 17.146], [6.33, 9.207, 20.599], [9.722, 10.093, 14.847], [5.397, 9.915, 12.642]]}, "structure_after_r2SCAN": {"cell_angstrom": [10.5, 10.5, 30.0], "elements": "O Si O O O O O O Si Si O O O Si O O O Si O O Si O O O Si Si O Si Si Si Si O O O O O O Si Si O Si O Si O O O O O Si Si O O O Si O O O Si O O Si O Si O O Si Si O O O O O Hf O O O Hf O O O O O O O O O Hf O Hf O O O O O O O Hf O O O O O Hf O Hf O O O Hf O Hf Hf Hf O O O Hf O Hf Hf O O O Hf Hf O Hf O Hf O O Hf O O O Hf O Hf Hf Hf O Hf O O O O O O Ra Th Th O Th O Ra Ra Ra O O O Th O O O", "tags": "11000011000111110101000110110001100010001001010111000100100101010110100021211122221122221212212211122111121222221212111121122122212211111212211111111111111111111111", "positions_angstrom": [[0.519, 5.344, 11.282], [0.738, 1.351, 9.418], [7.84, 9.416, 5.772], [8.157, 5.403, 7.561], [1.144, 0.239, 6.018], [3.814, 4.537, 5.759], [4.498, 7.365, 11.948], [6.644, 0.86, 9.91], [5.002, 1.686, 6.294], [2.759, 5.348, 6.722], [5.724, 2.92, 5.548], [4.77, 9.455, 10.178], [2.78, 9.344, 12.033], [4.351, 8.895, 11.701], [8.617, 6.788, 11.711], [5.053, 4.046, 12.512], [7.448, 3.324, 9.07], [9.386, 5.356, 11.414], [1.737, 1.59, 8.141], [0.935, 3.335, 12.79], [8.158, 5.497, 5.934], [0.932, 2.723, 5.82], [3.029, 6.828, 6.14], [9.002, 5.116, 9.888], [8.646, 8.333, 11.199], [9.995, 9.21, 8.824], [7.349, 8.86, 10.364], [1.231, 3.846, 11.296], [6.322, 9.556, 6.338], [4.019, 7.942, 6.756], [8.679, 4.283, 8.611], [5.074, 5.398, 10.13], [8.04, 5.045, 15.022], [1.177, 5.092, 6.621], [6.14, 9.698, 7.956], [0.122, 8.522, 5.776], [1.546, 0.511, 10.529], [4.744, 5.787, 8.618], [5.435, 4.437, 6.003], [9.903, 0.354, 8.874], [4.46, 4.167, 11.033], [5.652, 0.36, 5.678], [0.051, 3.935, 6.398], [-0.038, 7.385, 16.109], [9.838, 3.474, 7.793], [5.129, 2.826, 10.288], [8.956, 8.503, 7.812], [7.189, 9.184, 14.575], [2.221, 0.416, 12.01], [6.203, 2.284, 9.188], [4.578, 7.365, 8.192], [5.369, 8.294, 5.924], [9.338, 4.465, 5.444], [8.308, 10.006, 13.804], [8.583, 6.984, 5.533], [2.973, 9.179, 6.665], [0.537, 2.819, 10.166], [1.333, 9.26, 6.622], [5.412, 1.902, 7.839], [2.831, 4.078, 11.01], [9.041, 8.372, 6.19], [1.108, 0.287, 13.163], [1.845, 1.586, 6.521], [9.004, 9.075, 12.589], [5.596, 4.886, 7.565], [1.09, 6.248, 15.786], [6.224, 9.786, 9.577], [3.397, 1.702, 6.111], [7.809, 0.848, 13.075], [3.217, 5.222, 8.304], [0.969, 8.95, 8.179], [6.674, 5.241, 5.304], [6.368, 7.816, 24.125], [4.373, 10.285, 18.572], [10.324, 6.078, 24.498], [9.378, 1.443, 18.161], [8.076, 2.73, 19.038], [8.886, 4.318, 12.509], [2.266, 9.574, 24.546], [5.071, 9.565, 24.495], [2.585, 4.318, 22.722], [10.365, 4.329, 22.535], [9.03, 9.276, 20.912], [1.8, 9.469, 15.807], [2.267, 6.068, 24.539], [7.84, 0.819, 22.734], [6.366, 0.817, 24.122], [7.512, 9.57, 24.551], [2.458, 5.569, 19.004], [10.371, 0.82, 22.538], [6.912, 7.111, 16.892], [10.316, 2.581, 24.489], [2.59, 0.819, 22.73], [3.378, 7.493, 18.783], [5.121, 7.81, 22.536], [7.843, 7.823, 22.74], [6.789, 3.587, 15.587], [8.983, 7.72, 18.841], [9.301, 2.804, 20.769], [5.114, 4.315, 22.529], [2.26, 2.573, 24.54], [6.653, 1.319, 19.258], [5.158, 0.558, 20.253], [4.299, 4.839, 18.559], [5.025, 4.216, 20.374], [10.373, 7.835, 22.546], [0.966, 6.366, 20.16], [7.837, 4.325, 22.728], [3.705, 6.068, 23.012], [7.508, 2.57, 24.54], [8.955, 6.073, 23.024], [1.117, 4.322, 24.118], [0.024, 8.103, 20.144], [5.12, 0.812, 22.534], [3.648, 9.626, 20.962], [5.07, 6.061, 24.49], [4.525, 7.904, 20.37], [9.385, 4.529, 18.653], [2.803, 9.367, 17.625], [7.652, 7.793, 20.366], [5.066, 2.568, 24.487], [5.254, 5.133, 15.814], [6.845, 3.984, 20.155], [1.123, 7.823, 24.128], [1.117, 0.822, 24.123], [3.825, 5.982, 20.892], [3.706, 9.569, 23.017], [7.512, 6.066, 24.549], [8.95, 2.574, 23.015], [8.929, 6.231, 20.961], [10.322, 9.581, 24.509], [3.701, 2.569, 23.01], [1.232, 9.098, 19.033], [5.557, 2.217, 14.744], [2.002, 0.749, 17.641], [9.826, 3.599, 14.227], [1.522, 3.929, 19.694], [6.363, 4.318, 24.117], [10.26, 4.6, 20.409], [8.959, 9.574, 23.029], [2.591, 7.821, 22.733], [5.08, 6.503, 17.287], [6.058, 6.884, 19.435], [4.363, 8.216, 16.593], [3.402, 1.453, 12.348], [7.232, 3.726, 17.445], [0.784, 2.53, 15.219], [8.541, 2.467, 15.223], [3.086, 3.682, 14.482], [0.965, 8.754, 13.972], [0.162, 0.929, 16.403], [4.157, 2.418, 20.742], [5.707, 1.495, 12.622], [1.969, 5.816, 17.089], [1.221, 1.243, 20.135], [6.609, 9.942, 16.956], [6.226, 6.838, 13.703], [0.114, 4.988, 15.465], [1.937, 6.69, 14.5], [9.94, 8.512, 10.262], [8.778, 5.976, 17.002], [6.207, 9.241, 20.463], [9.605, 10.036, 14.826], [5.28, 9.847, 12.645]]}, "run_times": ["melt and quench of 2 cells with the learned potential PET-MAD, 64 runs (164 atoms): 2,146 to 8,077 s each on 4 vCPUs (AMD EPYC, Intel Xeon).", "r²SCAN relaxation, 128 runs (164 atoms): 296 to 2,464 s each on 16 vCPUs (AMD EPYC, Intel Xeon).", "HSE06 single point, 4 runs (164 atoms): 992 to 1,272 s each on 16 vCPUs (Intel Xeon)."]}